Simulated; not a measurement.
{"material": "amorphous Sn₀.₈Zr₀.₂O₂ on 4H-SiC", "family": "amorphous insulators on GaN and silicon carbide", "design": {"channel": "4H-SiC", "host": "Sn", "guest": "Zr", "share": 0.2, "nitrogen": 0}, "what": "one cell of amorphous Sn₀.₈Zr₀.₂O₂", "formula": "Sn28Zr7O70", "method": "Quenched from the melt with the learned potential PET-MAD, which also gave the vibrations, and relaxed with its cell in r²SCAN (our DFT code). The gap with vibrations is from one snapshot, so its difference from the gap at rest is noisy. A gap is at Γ. It passes over one filled level for every 20 anions, and up to as many empty ones that are spread over fewer than ten atoms. The optical permittivity is from r²SCAN in VASP.", "check_against_measurements": {"summary": "Barriers for holes were compared with 18 photoemission values from three groups, mostly of simple oxides on GaN. A change of insulator within one group's values was 0.63 eV off, against 1.03 eV for predicting no change, but among the metal oxides alone it was hardly better than predicting no change. Barriers for electrons failed the same check (1.6 eV off, no better than no change), and oxynitrides, the interface's own dipole and the other properties are unchecked.", "properties": {"barrier for holes": {"bar": "missed, with an error in a change of 0.63 eV, where 0.5 was allowed and predicting no change gives 1.03", "least_change_taken_as_resolved": "0.65 eV"}}, "failed": {"barrier for electrons": "an error in a change of 1.63 eV, against a bar of 0.50 and 1.60 for predicting no change"}}, "known_limit": "Against 12 measured cases on GaN and SiC, ten of this method's conduction edges were within about 0.8 eV, as often high as low. MgO's was about 3 eV too low, and that of an oxide of Al and Ti 1.5 eV too high. So a change in the barrier for electrons between insulators was no better than predicting none.", "caveats": ["By our own rule, a cell is partly crystallised if its cations' strongest Bragg peak is over half a perfect crystal's. Glassy ones have 0.15 to 0.4 of it, and some lie between.", "The hybrid's gaps of these glasses can miss those of real films by about 2 eV either way. Silica's is 9.9 eV against a measured 8.9 (Afanas'ev and Stesmans, 2000), and MgO's barriers on GaN are 2.3 eV for holes and 0.1 for electrons, against a measured 1.2 and 2.8 (Supardan and colleagues, 2019)."], "quench_ps": 14.4, "partly_crystallised": false, "density_g_cm3": 6.034, "optical_permittivity_zz": 4.081, "gap_ev": {"r2scan": 2.027, "hse06": 3.08, "dielectric_dependent_pbe0": 3.772, "dielectric_dependent_pbe0_with_vibrations": 3.446}, "cations": {"Sn": {"anions_around": 5.679, "median_bond_angstrom": 2.06}, "Zr": {"anions_around": 7.143, "median_bond_angstrom": 2.201}}, "largest_force_left_ev_angstrom": 0.044, "structure_from_learned_potential": {"lattice_angstrom": [[11.203, 0.0, 0.0], [0.0, 11.203, 0.0], [0.0, 0.0, 11.203]], "sites_fractional": [["Sn", 0.7965, 0.67, 0.0747], ["O", 0.6035, 0.4708, 0.312], ["O", 0.4121, 0.1373, 0.9875], ["Sn", 0.2825, 0.4575, 0.3425], ["O", 0.8938, 0.0481, 0.9268], ["O", 0.0861, 0.0653, 0.5783], ["O", 0.459, 0.6349, 0.0621], ["O", 0.8322, 0.9462, 0.6556], ["O", 0.0196, 0.9159, 0.1527], ["O", 0.6115, 0.9749, 0.099], ["O", 0.4531, 0.4023, 0.9767], ["O", 0.8193, 0.0857, 0.1726], ["O", 0.7042, 0.5203, 0.0277], ["O", 0.9981, 0.2879, 0.5079], ["Zr", 0.7453, 0.4894, 0.8471], ["Sn", 0.064, 0.9652, 0.991], ["Zr", 0.553, 0.4958, 0.1471], ["O", 0.9267, 0.5595, 0.4564], ["Sn", 0.4219, 0.338, 0.6483], ["Sn", 0.0376, 0.6961, 0.8396], ["O", 0.1886, 0.7065, 0.7348], ["Sn", 0.8773, 0.2, 0.0399], ["Sn", 0.7236, 0.9323, 0.4986], ["O", 0.1691, 0.6637, 0.5037], ["O", 0.264, 0.2396, 0.676], ["O", 0.4272, 0.875, 0.1215], ["O", 0.5938, 0.296, 0.1181], ["Sn", 0.9265, 0.4404, 0.5804], ["O", 0.6932, 0.9357, 0.3121], ["O", 0.2395, 0.7218, 0.1816], ["O", 0.1282, 0.7454, 0.9887], ["O", 0.7465, 0.5992, 0.6881], ["Sn", 0.7923, 0.7798, 0.7338], ["Sn", 0.2968, 0.1345, 0.829], ["O", 0.0965, 0.451, 0.6685], ["Zr", 0.1135, 0.5856, 0.1163], ["O", 0.3497, 0.4782, 0.7486], ["O", 0.6899, 0.2214, 0.3433], ["O", 0.6582, 0.7871, 0.6004], ["Sn", 0.5538, 0.2524, 0.9379], ["Sn", 0.1555, 0.9916, 0.4271], ["O", 0.8509, 0.0513, 0.4328], ["Sn", 0.6163, 0.3593, 0.4429], ["Sn", 0.3486, 0.0406, 0.1423], ["Sn", 0.4264, 0.9973, 0.4266], ["Zr", 0.277, 0.741, 0.3578], ["O", 0.1379, 0.0437, 0.8365], ["Sn", 0.2382, 0.5617, 0.6319], ["O", 0.0444, 0.0941, 0.3246], ["O", 0.9899, 0.215, 0.7554], ["Zr", 0.985, 0.0455, 0.7307], ["Sn", 0.0399, 0.3671, 0.8399], ["Sn", 0.5764, 0.8347, 0.2169], ["Sn", 0.9911, 0.7177, 0.4876], ["O", 0.6834, 0.8561, 0.8526], ["O", 0.9917, 0.8734, 0.8409], ["O", 0.2792, 0.9518, 0.2971], ["O", 0.4881, 0.2568, 0.5053], ["O", 0.0806, 0.8356, 0.3822], ["O", 0.379, 0.6014, 0.38], ["O", 0.29, 0.4171, 0.525], ["O", 0.366, 0.9886, 0.7511], ["O", 0.2649, 0.1991, 0.1553], ["O", 0.3755, 0.7495, 0.8673], ["O", 0.0494, 0.5322, 0.9102], ["O", 0.0476, 0.1474, 0.0612], ["O", 0.8545, 0.8173, 0.4208], ["O", 0.2614, 0.5341, 0.9953], ["Sn", 0.0964, 0.2342, 0.2143], ["O", 0.9458, 0.6234, 0.1462], ["O", 0.9237, 0.2878, 0.2352], ["O", 0.4557, 0.2265, 0.7856], ["O", 0.8072, 0.8466, 0.1024], ["O", 0.5706, 0.586, 0.8182], ["O", 0.4018, 0.6859, 0.6265], ["O", 0.7853, 0.3486, 0.5044], ["O", 0.6975, 0.1458, 0.986], ["O", 0.1787, 0.3102, 0.3584], ["O", 0.8503, 0.674, 0.8915], ["O", 0.2063, 0.2886, 0.9016], ["O", 0.8969, 0.3512, 0.9588], ["O", 0.6525, 0.6778, 0.1893], ["O", 0.4654, 0.8259, 0.3601], ["Sn", 0.2877, 0.3573, 0.0506], ["Sn", 0.8678, 0.2219, 0.3921], ["O", 0.2929, 0.8834, 0.5203], ["O", 0.1519, 0.5653, 0.2952], ["O", 0.2854, 0.1168, 0.4572], ["O", 0.2427, 0.9542, 0.0235], ["Sn", 0.413, 0.568, 0.8987], ["O", 0.9543, 0.7187, 0.6677], ["Sn", 0.3097, 0.7786, 0.0313], ["Sn", 0.5734, 0.6313, 0.6421], ["Zr", 0.6374, 0.1363, 0.1932], ["Sn", 0.3225, 0.8299, 0.7025], ["O", 0.5487, 0.4656, 0.5815], ["O", 0.6575, 0.3446, 0.8306], ["O", 0.1276, 0.3931, 0.1256], ["O", 0.8867, 0.4296, 0.7482], ["Sn", 0.1714, 0.2429, 0.5285], ["O", 0.3813, 0.417, 0.1997], ["O", 0.4771, 0.0836, 0.2671], ["Zr", 0.8944, 0.9388, 0.2693], ["Sn", 0.7399, 0.9615, 0.9772], ["O", 0.5686, 0.0151, 0.526]]}, "structure_after_r2scan": {"lattice_angstrom": [[11.378, -0.01, 0.017], [-0.01, 11.052, 0.146], [0.017, 0.146, 11.123]], "sites_fractional": [["Sn", 0.794, 0.6689, 0.0759], ["O", 0.6003, 0.4705, 0.3136], ["O", 0.4128, 0.133, 0.9869], ["Sn", 0.2805, 0.4596, 0.3391], ["O", 0.8926, 0.0494, 0.9266], ["O", 0.0869, 0.0664, 0.5794], ["O", 0.4591, 0.6348, 0.0616], ["O", 0.8331, 0.9467, 0.6561], ["O", 0.0205, 0.9114, 0.1549], ["O", 0.611, 0.9709, 0.1], ["O", 0.4511, 0.401, 0.9747], ["O", 0.8184, 0.0837, 0.1743], ["O", 0.7029, 0.5193, 0.029], ["O", 0.9975, 0.2875, 0.503], ["Zr", 0.7472, 0.488, 0.8484], ["Sn", 0.0691, 0.9599, 0.9923], ["Zr", 0.551, 0.4937, 0.1476], ["O", 0.9278, 0.5595, 0.4559], ["Sn", 0.4199, 0.3394, 0.6446], ["Sn", 0.0378, 0.6984, 0.8383], ["O", 0.187, 0.7089, 0.7309], ["Sn", 0.8806, 0.1973, 0.0414], ["Sn", 0.7241, 0.9347, 0.4991], ["O", 0.1705, 0.6621, 0.4978], ["O", 0.2652, 0.2389, 0.675], ["O", 0.4246, 0.8696, 0.1298], ["O", 0.5902, 0.2951, 0.1177], ["Sn", 0.9272, 0.4354, 0.5798], ["O", 0.6929, 0.9335, 0.3146], ["O", 0.2329, 0.72, 0.1859], ["O", 0.127, 0.7505, 0.9871], ["O", 0.7447, 0.6, 0.688], ["Sn", 0.7918, 0.7788, 0.7352], ["Sn", 0.2969, 0.1342, 0.8306], ["O", 0.0984, 0.446, 0.6648], ["Zr", 0.1075, 0.5844, 0.117], ["O", 0.3494, 0.4785, 0.7478], ["O", 0.6924, 0.2223, 0.3412], ["O", 0.6568, 0.7914, 0.6024], ["Sn", 0.5521, 0.2511, 0.9371], ["Sn", 0.1578, 0.995, 0.4288], ["O", 0.8517, 0.0517, 0.4326], ["Sn", 0.6187, 0.3553, 0.4452], ["Sn", 0.3493, 0.039, 0.1429], ["Sn", 0.4284, 0.0056, 0.433], ["Zr", 0.2813, 0.751, 0.3591], ["O", 0.1381, 0.0455, 0.8375], ["Sn", 0.237, 0.5615, 0.6317], ["O", 0.0447, 0.0935, 0.3245], ["O", 0.9925, 0.2186, 0.7525], ["Zr", 0.984, 0.0457, 0.7324], ["Sn", 0.0413, 0.3676, 0.8409], ["Sn", 0.5741, 0.8334, 0.2236], ["Sn", 0.9931, 0.7174, 0.4888], ["O", 0.6867, 0.8553, 0.8557], ["O", 0.9921, 0.876, 0.8396], ["O", 0.2773, 0.9533, 0.2979], ["O", 0.4866, 0.2558, 0.5037], ["O", 0.0785, 0.8411, 0.3854], ["O", 0.3768, 0.606, 0.3692], ["O", 0.2914, 0.4205, 0.5226], ["O", 0.3648, 0.9913, 0.7482], ["O", 0.2639, 0.1975, 0.1532], ["O", 0.3725, 0.7522, 0.8682], ["O", 0.0548, 0.5327, 0.9089], ["O", 0.0483, 0.1448, 0.0611], ["O", 0.8552, 0.815, 0.4223], ["O", 0.2633, 0.541, 0.9952], ["Sn", 0.0977, 0.2336, 0.2126], ["O", 0.9417, 0.619, 0.1452], ["O", 0.9255, 0.2879, 0.2295], ["O", 0.4559, 0.2277, 0.7845], ["O", 0.8108, 0.8459, 0.1023], ["O", 0.5701, 0.5877, 0.8184], ["O", 0.4039, 0.6878, 0.627], ["O", 0.7856, 0.3456, 0.5059], ["O", 0.6964, 0.1467, 0.9884], ["O", 0.1804, 0.307, 0.3575], ["O", 0.852, 0.6728, 0.8923], ["O", 0.2082, 0.2896, 0.9], ["O", 0.8967, 0.3517, 0.958], ["O", 0.6503, 0.6774, 0.1891], ["O", 0.4651, 0.832, 0.3692], ["Sn", 0.2872, 0.3594, 0.0483], ["Sn", 0.8679, 0.2238, 0.3883], ["O", 0.2921, 0.885, 0.5226], ["O", 0.1393, 0.5489, 0.2914], ["O", 0.2871, 0.1192, 0.4597], ["O", 0.2455, 0.9524, 0.0247], ["Sn", 0.4137, 0.5698, 0.8965], ["O", 0.9544, 0.7184, 0.6681], ["Sn", 0.3108, 0.7727, 0.0358], ["Sn", 0.5736, 0.6325, 0.6412], ["Zr", 0.6379, 0.1334, 0.1933], ["Sn", 0.3228, 0.8305, 0.7031], ["O", 0.5503, 0.4654, 0.5808], ["O", 0.6584, 0.344, 0.8299], ["O", 0.1257, 0.3906, 0.1159], ["O", 0.8898, 0.4356, 0.7488], ["Sn", 0.169, 0.2443, 0.5306], ["O", 0.3792, 0.4156, 0.1988], ["O", 0.4775, 0.0832, 0.2665], ["Zr", 0.8972, 0.9358, 0.2716], ["Sn", 0.7405, 0.9623, 0.9787], ["O", 0.5728, 0.0211, 0.5264]]}, "run_times": ["r²SCAN and HSE06 on the channel's crystal in our DFT code (8 atoms): 8 s on 16 vCPUs (Intel Xeon).", "melt, quench and vibrations of the glass with PET-MAD, 6 runs (105 atoms): 1,659 to 2,196 s each on 4 vCPUs (AMD EPYC).", "r²SCAN relaxation of the glass in our DFT code, 6 runs (105 atoms): 96 to 334 s each on 16 vCPUs (AMD EPYC, Intel Xeon).", "levels of the glass in our DFT code, once with HSE06 and twice with dielectric-dependent PBE0, 6 runs (105 atoms): 301 to 720 s each on 16 vCPUs (AMD EPYC, Intel Xeon).", "melt and quench of the insulator on the channel with PET-MAD, 10 runs (285 atoms): 817 to 1,565 s each on 16 vCPUs (AMD EPYC, Intel Xeon).", "r²SCAN relaxation of the stack in our DFT code, 10 runs (381 atoms): 225 to 1,182 s each on 16 vCPUs (Intel Xeon)."]}